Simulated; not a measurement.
{"formula": "YMo2SbO9", "space_group": "C2/c", "property": "point defect", "of": {"defect": "Zr on Y's site", "site": ["Y", "4e", 0, 0.6714, 0.25]}, "method": {"name": "HSE06 supercell at one k-point, with the atoms held where r²SCAN left them after a search in PBEsol, and corrected for its size", "program": "VASP 6.6.1, with our DFT code for the band gap and the permittivities, and pydefect 0.10.1 for the correction"}, "notes": ["Only the nearest neighbours are listed, so longer bonds may be left out.", "In such a compound of Mo, HSE06's gap may be too wide as well as too narrow, and the levels' depths err with it.", "The remaining notes are on the crystal's structure and ground state.", "In a wide-gap oxide of Ti, V, Nb, Ta, Mo or W, the gap in r²SCAN is typically 0 to 15% below the measured edge of absorption, by our tests."], "caution": "Some of these results are doubtful; see the notes after them.", "values": {"host_band_gap_eV": 4.23, "stable_charges": [1, 0], "further_charges_may_be_stable": true, "transition_levels": [{"charges": "+1/0", "above_valence_band_eV": 3.51, "below_conduction_band_eV": 0.72}]}, "structure": {"cell": {"a": 12.914, "b": 14.119, "c": 10.712, "beta": 123.86}, "sites": [["Y", "4e", 0, 0.1258, 0.25], ["Y", "4e", 0, 0.6714, 0.25], ["Mo", "8f", 0.1533, 0.1067, 0.0267], ["Mo", "8f", 0.2464, 0.1879, 0.6957], ["Sb", "8f", 0.135, 0.4822, 0.5343], ["O", "8f", 0.0182, 0.4416, 0.6011], ["O", "8f", 0.0806, 0.0147, 0.899], ["O", "8f", 0.0831, 0.2141, 0.9341], ["O", "8f", 0.1176, 0.263, 0.2729], ["O", "8f", 0.1343, 0.0883, 0.176], ["O", "8f", 0.1402, 0.1648, 0.5046], ["O", "8f", 0.1791, 0.269, 0.7549], ["O", "8f", 0.1876, 0.4085, 0.9231], ["O", "8f", 0.2133, 0.4232, 0.2013]], "relaxed_in": "r²SCAN", "starting_structure": "a calculated one from the Materials Project"}, "ground_state": {"method": "r²SCAN", "program": "our DFT code", "energy_above_hull_meV_per_atom": 0, "magnetic_order": "none"}, "notes_on_the_results": {"notes": ["Charges from +1 to −1 were calculated, in a supercell of 52 atoms whose images lie 9.6 Å apart. There, at one mean-value k-point, away from Γ, VASP relaxed 13 defect structures with PBEsol, and then, with r²SCAN, the best at each charge that the defect held. A relaxation stops, often at its first step in the second functional, once it is predicted to gain under 4 meV more in the first or 8 meV in the second, and that gain is counted. One that runs out of steps may have up to 50 meV left. The size correction (after Kumagai and Oba) uses a static permittivity of 9.2 to 13.6 by axis. Of two sites it is on the one that is lowest at a charge of +1, by 0.18 eV in PBEsol. Its other charges were started only there, and on another site its levels may differ.", "VASP then ran HSE06 on two of the defect's structures and on the perfect cell, with the atoms held. Those are the states that were stable in r²SCAN or might become so, with any other spin that lay lowest in PBEsol but that neither of the two could hold, and the hybrid hasn't tested any other charge. The valence-band top is the perfect cell's highest level, moved by r²SCAN's step from its k-point to the true top, and the gap of 4.2 eV is HSE06's by our DFT code. These values leave out spin–orbit coupling, which hardly changes the ground state's gap.", "As the Fermi level rises through the gap, the defect's charge goes from +1 to 0. (+1/0) lies 3.51 eV above the valence-band top and 0.72 eV below the conduction-band bottom. No negative state was found to be stable in the gap (but no starting structure put a second electron into the first one's distortion).", "Counting from the valence-band top, the study from r²SCAN's energies, in the same gap, has (+1/0) at 3.00 eV. That study's energy at a charge of 0 isn't plain r²SCAN's, whose self-interaction tends to spread a carrier. The trapped electron's energy is taken from its orbital, as calculated in the same structure without that carrier.", "At a charge of +1, it has 8 O at 2.15 to 2.34 Å, where Y had 8 O at 2.30 to 2.43 Å. At a charge of 0, with one unpaired electron and 79% of the atoms' spin on one Mo, it has 8 O at 2.05 to 2.38 Å, where Y had 8 O at 2.30 to 2.43 Å.", "With self-interaction taken out, the study in r²SCAN traps an electron 1.23 eV from the conduction-band bottom, at a charge of 0. Methods can differ by half an eV or more on such a carrier, even on one structure.", "Where Zr has a partly filled d or f shell, its levels are less sure, since its structures and spins come from semilocal functionals, and a hybrid too can misplace such a shell. At a charge of −1 the extra electrons spread widely from each of the search's usual starting structures that settled in PBEsol, whose conduction band lies too low. So four distorted starting structures were relaxed again at a k-point where that band lies 0.09 eV higher. None gave a settled structure with those electrons localised in the gap. A DX centre isn't ruled out."], "on_the_method": {"known_error": "Twenty donors' levels were 0.13 eV from measured ones on average, but the eight deeper than 0.1 eV were 0.3 off and the worst 1.2."}}, "run_times": {"this_property": ["Our DFT code, r²SCAN single point (52 atoms, 18 k-points): 14 s on 16 vCPUs (AMD EPYC).", "Our DFT code, HSE06 single point with band energies (52 atoms, 8 k-points, bands at 2 k-points): 4.5 min on 32 vCPUs (AMD EPYC).", "Our DFT code, r²SCAN single point with band energies (52 atoms, 3×3×3 k-mesh, bands at 4 k-points): 19 s on 16 vCPUs (AMD EPYC).", "Our DFT code, r²SCAN DFPT Γ-point phonons, permittivity and Born charges with their ground state (52 atoms, 18 k-points, further k-points of its own for the field's response): 5.3 min on 16 vCPUs (AMD EPYC).", "pydefect, finite-size charge corrections, 21 runs: 2 s each on 4 vCPUs (Intel Xeon), summing to 42 s.", "Its runs, timed or not, include those on the perfect crystal, and the semilocal search for the defect's structures."]}}